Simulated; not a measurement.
{"formula": "CrUMoO6", "space_group": "P-31c", "property": "electric field gradients and quadrupole couplings", "method": {"name": "r²SCAN+U (U = 1 eV on Cr, 1 eV on uranium and 2.7 eV on Mo)", "program": "dft", "known_error": "In our tests on 74 crystals, none a known magnet or with a U, 83 quadrupole couplings lay typically 10% from the measured ones, but small ones can be far off, and in four salts with nearly degenerate d orbitals Fe's Mössbauer splittings were mostly 1.6 to 3 times too large."}, "notes": ["The gradients are for atoms at rest. Vzz is the tensor's principal value of largest size. A coupling is the size of eQVzz/h, for the isotope's tabulated quadrupole moment Q (Stone, IAEA, INDC(NDS)-0833, 2021).", "Spin–orbit coupling is left out, which can move the gradients at and beside U. In our tests it moved some heavy elements' by next to nothing, and Bi's in Bi₂Se₃ by over half.", "The gradients are those of the magnetic state, whose order, uneven filling of the orbitals or slight distortion can give a site a gradient or an asymmetry that the structure's symmetry forbids. Where it makes a site's atoms differ, the largest is given. An NQR line leaves out the hyperfine field of that order, which would split it.", "The remaining notes are on the crystal's structure and ground state.", "The gap in r²SCAN+U may be too narrow, but a U on Mo or W can also open a gap in a crystal that is really a metal.", "r²SCAN+U can choose the wrong magnetic order, or give one to a crystal that really has none."], "structure": {"cell": {"a": 5.271, "c": 8.968}, "sites": [["Cr", "2c", "1/3", "2/3", 0.25], ["U", "2d", "2/3", "1/3", 0.25], ["Mo", "2b", 0, 0, 0], ["O", "12i", 0.0146, 0.3472, 0.1313]], "relaxed_in": "r²SCAN+U (U = 1 eV on Cr, 1 eV on uranium and 2.7 eV on Mo)", "starting_structure": "a calculated one from the Alexandria database"}, "values": {"sites": {"Cr": {"Vzz_1e21_V_per_m2": -0.49, "asymmetry": 0.0, "isotope": "53Cr", "quadrupole_coupling_size_MHz": 1.79, "highest_NQR_line_MHz": 0.893}, "U": {"Vzz_1e21_V_per_m2": null}, "Mo": {"Vzz_1e21_V_per_m2": 0.66, "asymmetry": 0.0, "isotope": "95Mo", "quadrupole_coupling_size_MHz": 0.353, "highest_NQR_line_MHz": 0.106}, "O": {"Vzz_1e21_V_per_m2": -5.0, "asymmetry": 0.7, "Vzz_axis": "at 83° to its shortest bond (to Cr)", "isotope": "17O", "quadrupole_coupling_size_MHz": 3.09, "highest_NQR_line_MHz": 0.86}}}, "ground_state": {"method": "r²SCAN+U", "program": "dft", "energy_above_hull_meV_per_atom": 133, "magnetic_order": "ferromagnetic"}, "notes_on_the_results": {"notes": ["In 10²¹ V/m², Vzz comes out as +41.6 (asymmetry 0.00) at U. That isn't given as a value, since the f shell may be partly filled, and this calculation can't be relied on for which of its orbitals are filled.", "By Löwdin's projections, O's p orbital along the axis of Vzz holds 1.69 electrons, and the two across it 1.58 each on average. These counts move charge from anions to cations, so they compare only between sites with like neighbours, and to about 0.03 electron. In our tests an imbalance of under 0.2 electron followed the gradient poorly."]}, "run_times": {"this_property": ["r²SCAN+U single point with electric field gradients (18 atoms, 192 k-points, spin-polarised): 22 s on 16 vCPUs (Intel Xeon).", "r²SCAN+U single point (18 atoms, 192 k-points, spin-polarised): 31 s on 16 vCPUs (Intel Xeon).", "Together these used 14 vCPU-minutes."]}}